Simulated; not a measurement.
{"formula": "Ba2BN2F", "space_group": "Pnma", "property": "band gap under pressure", "method": {"name": "r²SCAN, from cells of slightly less and more volume with the shape and atoms relaxed, at 0 K", "program": "dft", "known_error": "In our tests of r²SCAN on nine mostly stiff crystals without moments, the gap's dE/d ln V was on average 1.0 eV from the measured one and its dE/dP 7 meV per GPa, though a soft crystal's error per GPa can be many times that."}, "notes": ["The remaining notes are on the crystal's structure and ground state.", "The gap in r²SCAN is typically 20 to 30% too narrow, by our tests."], "values": {"gap_slope_with_pressure_meV_per_GPa": 16.8, "gap_slope_with_log_volume_eV": -1.03, "least_direct_gap_slope_with_log_volume_eV": -1.03, "hydrostatic_bulk_modulus_GPa": 61.4}, "structure": {"cell": {"a": 10.607, "b": 4.192, "c": 10.536}, "sites": [["Ba", "4c", 0.0287, 0.25, 0.1654], ["Ba", "4c", 0.1777, 0.25, 0.5144], ["B", "4c", 0.2226, 0.25, 0.8299], ["N", "4c", 0.1422, 0.25, 0.9293], ["N", "4c", 0.3111, 0.25, 0.7397], ["F", "4c", 0.4495, 0.25, 0.0949]], "relaxed_in": "r²SCAN", "starting_structure": "a guess, made by putting other elements into another crystal's structure, and relaxing or resizing it with learned potentials"}, "ground_state": {"method": "r²SCAN", "program": "dft", "energy_above_hull_meV_per_atom": 0, "band_gap_eV": 2.97, "magnetic_order": "none"}, "notes_on_the_results": {"notes": ["With 2% less and more volume (steps of 0.02 in ln V), and the shape and atoms relaxed, the pressure changes by +1.29 and −1.17 GPa, which is a bulk modulus of 61.4 GPa. Each 1% of volume changes a by 0.24%, b by 0.38% and c by 0.38%.", "The r²SCAN gap changes by +20 meV when squeezed and by −21 meV when stretched, so dE/d ln V is −1.03 eV and dE/dP is 16.8 meV per GPa.", "The gap stays direct, so the least direct gap has nearly the same slope."]}, "run_times": {"this_property": ["r²SCAN relaxation in a fixed cell, 6 runs (24 atoms, 84 k-points): from 17 s (3 steps) to 29 s (5 steps) on 16 vCPUs (AMD EPYC), summing to 2.4 min.", "r²SCAN single point with band energies, 3 runs (24 atoms, 24 k-points, bands at 24 k-points): 12 s each on 16 vCPUs (AMD EPYC), summing to 36 s.", "Together these used 47 vCPU-minutes."]}}